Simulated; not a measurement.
{"formula": "K8At5Br3", "space_group": "R-3m", "property": "point defect", "of": {"defect": "K vacancy", "site": ["K", "18h", 0.1609, 0.8391, 0.5891]}, "method": {"name": "r²SCAN+rVV10 supercell at one k-point, searched from several starting structures in PBEsol, corrected for its size, and set against HSE06's band edges", "program": "VASP 6.6.1, with our DFT code for the band edges and the permittivity, and pydefect 0.10.1 for the correction", "known_error": "This sort of defect wasn't checked systematically, but donors' levels deeper than 0.1 eV were 0.4 eV from measured ones on average, and anion vacancies' 0.6 eV, and localised holes were up to 0.8 eV too deep; formation energies were 0.5 eV off for Schottky and Frenkel pairs, nearly all in halides, and a like calculation of neutral oxygen vacancies was 0.8 eV off."}, "notes": ["Charges from +1 to −1 were calculated, in a supercell of 48 atoms whose images lie 9.8 Å apart. There, at one mean-value k-point, away from Γ, VASP relaxed nine defect structures with PBEsol, and then, with r²SCAN+rVV10, the best at each charge that the defect held. A relaxation stops, often at its first step in the second functional, once it is predicted to gain under 4 meV more in the first or 8 meV in the second, and that gain is counted. One that runs out of steps may have up to 50 meV left. The size correction (after Kumagai and Oba) uses a static permittivity of 5.1. Of two sites it is on the one that is lowest at a charge of −1, by 0.07 eV in PBEsol. Its other charges were started only there, and on another site its levels may differ.", "The remaining notes are on the crystal's structure and ground state.", "Nearly all the compounds of At from which the hull is built are copies of like elements' compounds, so a missing competing phase is likelier than usual.", "Spin–orbit coupling, left out unless a result names it, is strong in At. In our r²SCAN tests it raised four astatides' formation energies by 0.2 eV per At atom, lowered KAtF₄'s by as much, and narrowed the astatides' gaps by up to 0.9 eV.", "The gap in r²SCAN+rVV10 is typically 20 to 30% too narrow, by our tests.", "With spin–orbit coupling a gap in r²SCAN+rVV10 is usually too narrow, so it needn't be nearer the real one than the gap without."], "caution": "Some of these results are doubtful; see the notes after them.", "structure": {"cell": {"a": 9.811, "c": 24.129}, "sites": [["K", "6c", 0, 0, 0.2579], ["K", "18h", 0.1609, 0.8391, 0.5891], ["At", "3a", 0, 0, 0], ["At", "3b", 0, 0, 0.5], ["At", "9d", 0.5, 0, 0.5], ["Br", "9e", 0.5, 0, 0]], "relaxed_in": "r²SCAN+rVV10", "starting_structure": "a guess, made by putting other elements into another crystal's structure, with its cell estimated from like compounds, by learned potentials and a fit to DFT's volumes"}, "values": {"host_band_gap_eV": 4.01, "stable_charges": [1, 0, -1], "transition_levels": [{"charges": "+1/0", "above_valence_band_eV": null, "below_conduction_band_eV": null}, {"charges": "0/-1", "above_valence_band_eV": 1.62, "below_conduction_band_eV": 2.39, "kind": "hole localised at the defect"}], "formation_energy_with_fermi_level_at_valence_band_top_eV": {"+1": -0.06, "0": 0.42, "-1": 2.05}, "formation_energy_with_fermi_level_in_mid_gap_eV": 0.04, "growth_for_these_energies": {"favours_the_defect": "most", "chemical_potentials_from_elements_at_0_K_eV": {"K": -2.88}, "in_equilibrium_with": ["the phases into which the crystal would decompose, in its place", "Br₂ gas at 1000 K and 1 bar", "solid KBr from the Materials Project"]}, "opposite_growth": {"chemical_potentials_from_elements_at_0_K_eV": {"K": 0.0}, "in_equilibrium_with": ["the phases into which the crystal would decompose, in its place", "elemental K"], "adds_to_formation_energy_eV": 2.88}, "unpaired_electrons": {"+1": 0, "0": 1, "-1": 0}, "capture_of_a_carrier": {"charge_before": 0, "captures": "electron", "zero_phonon_line_eV": 2.39, "relaxation_energy_eV": 1.13, "mean_phonon_energy_meV": 11, "huang_rhys_factor": 100.8, "classical_barrier_to_nonradiative_capture_eV": 0.35, "emission_peak_if_radiative_eV": 1.26, "emission_width_at_300_K_eV": 0.57}}, "ground_state": {"method": "r²SCAN+rVV10", "program": "our DFT code", "energy_above_hull_meV_per_atom": 15, "magnetic_order": "none"}, "notes_on_the_results": {"notes": ["Aligned by the mean electrostatic potential, HSE06's valence-band top lies 0.32 eV below r²SCAN+rVV10's, and its conduction-band bottom 0.11 eV above r²SCAN+rVV10's, whose gap is 3.59 eV with the supercell's settings. These values leave out spin–orbit coupling, which narrows the ground state's gap by 0.81 eV. Unless it is said below, a deep level stays put while those edges move, so its depth changes by that edge's shift.", "The level (+1/0) isn't settled, since if the localised hole comes out too deep, it comes out too near the valence band. The crossing (+1/−1) doesn't depend on that, and lies 1.06 eV above the valence-band top. At the level (0/−1) the hole is localised on a pair of At that were 4.89 Å apart. Its energy is taken from the orbital that it empties, in the distorted cell with that orbital filled, since r²SCAN would spread it out, and moves with the valence-band top from r²SCAN to HSE06.", "At a charge of −1, its 2 nearest Br (at first 3.36 Å away) move about 0.25 Å outwards, and its 4 nearest At (at first 3.48 to 3.60 Å away) move by up to 0.3 Å inwards. At a charge of +1, one At atom nearby moves 3.9 Å, into the empty site, and then has 2 At at 3.22 Å and 1 K at 3.53 Å, and 3 atoms have between them formed 3 At–At bonds of 3.21 to 3.40 Å. At a charge of 0 the defect has the localised hole. It is shared by two At, which close from 4.89 to 3.55 Å and hold 48% of its orbital each.", "These energies put the crystal 15 meV per atom above its competing phases of other formulas, which is within the functional's error, so it is taken as level with them, which narrows the chemical potentials' range or fixes them.", "At a charge of 0 the defect can capture an electron from the conduction-band bottom, which frees 2.39 eV. The atoms then move, by 16.5 amu^½ Å in mass-weighted distance, and give 1.13 eV to phonons, so the emission peaks at 1.26 eV. Of that relaxation, 0.10 eV is the correction for the cell's size, mostly for the ions' polarisation beyond it. The motion and its forces are only those within the cell. By the forces that set off that motion, the phonons' mean energy is 11 meV, and so the Huang–Rhys factor is 101. That makes the band 0.27 eV wide at half its height in the cold, and 0.57 eV at 300 K. The two states' parabolas cross 0.35 eV up, which is the classical barrier to capture without light. Any error in HSE06's gap passes into these energies. Stiff modes rule the phonons' mean energy, so the Huang–Rhys factor is a lower bound. In our tests in GaN, this method's emission peaks were 0.15 to 0.9 eV too low.", "By this method a hole also traps itself in the perfect crystal, by 0.66 eV, so no more than the rest of its depth binds it to the defect.", "These numbers aren't settled, and are only for information. Counted from the valence-band top, the runs put the level (+1/0) at 0.49 eV.", "Br₂ is taken as no richer than at 1000 K and 1 bar, and all else is at 0 K. With the Fermi level less than 0.06 eV above the valence-band top, or less than 1.97 eV below the conduction-band bottom, its energy is below zero, so it would form until it had pushed the Fermi level back.", "At a charge of +1 it has in effect become At on K's site beside a vacancy of At. No barrier to that change was calculated, so a plain vacancy may persist, with other levels. Only the nearest neighbours are listed, so longer bonds may be left out. HSE06 often makes so wide a gap too narrow, by a few tenths of an eV or, in the widest, by over 2 eV, so levels may lie further from one edge or both than is given, and one just inside the true gap may be missed. The edges' error also passes into the formation energies of charged states, and of those with a shallow or localised carrier."]}, "run_times": {"this_property": ["Our DFT code, r²SCAN single point, 2 runs (16 atoms): 23 s (16 k-points) and 52 s (4×4×4 k-mesh) on 4 vCPUs (Intel Xeon).", "Our DFT code, r²SCAN single point with band energies (16 atoms, 16 k-points, bands at 26 k-points): 18 s on 16 vCPUs (Intel Xeon).", "Our DFT code, r²SCAN single point with band energies, 2 runs (16 atoms): 22 s (16 k-points, bands at 3 k-points) and 43 s (3×3×3 k-mesh, bands at 4 k-points) on 4 vCPUs (Intel Xeon).", "Our DFT code, HSE06 single point (16 atoms, 2×2×2 k-mesh): 39 s on 16 vCPUs (AMD EPYC).", "Our DFT code, r²SCAN DFPT Γ-point phonons, permittivity and Born charges with their ground state (16 atoms, 16 k-points, 144-point k-mesh for the field's response in a reduced basis): 12 min on 16 vCPUs (Intel Xeon).", "pydefect, finite-size charge corrections, 17 runs: 2 to 3 s each on 4 vCPUs, summing to 47 s.", "Its runs, timed or not, include those on the perfect crystal, and any on an element, but not those behind its hull of competing phases."]}}